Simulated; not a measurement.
{"formula": "Bi2Te3", "space_group": "R-3m", "property": "sound speeds, the Debye temperature, and rough estimates of the thermal conductivity", "method": {"name": "Christoffel's equation for sound, starting from the crystal as relaxed in vdW-DF-cx", "program": "VASP 6.6.1", "run_in": "vdW-DF-cx", "by_quantity": ["Debye temperature, longitudinal speed of sound, transverse speed of sound: vdW-DF-cx, from the elastic constants"], "in_general": "The elastic constants, from strained cells in the ground state's own method, give the speeds and the Debye temperature. Cahill's model gives the conductivity of a glass, and Slack's formula a rough one for the crystal, with no scattering calculated and the anharmonicity guessed from Poisson's ratio. In our test on 51 measured crystals, with r²SCAN's elastic constants, Slack's was typically off by a factor of 2.6, either way. The ground state's own program gives the stresses. Our own scripts fit the elastic constants to them, and apply the published formulas."}, "values": {"longitudinal_sound_speed_of_a_polycrystal_in_km/s": 2.75, "shear_sound_speed_of_a_polycrystal_in_km/s": 1.61, "Debye_mean_of_the_sound_speeds_in_km/s": 1.71, "highest_sound_speed_in_any_direction_in_km/s": 3.38, "lowest_sound_speed_in_any_direction_in_km/s": 1.23, "acoustic_impedance_of_a_polycrystal_in_MRayl": 21.3, "Debye_temperature_from_the_elastic_constants_in_K": 157, "least_lattice_thermal_conductivity_at_300_K_by_Cahill's_model_in_W/(m_K)": 0.31, "lattice_thermal_conductivity_at_300_K_by_Slack's_formula_in_W/(m_K)": 3.6}, "structure": {"cell": {"a": 4.386, "c": 30.832}, "sites": [["Bi", "6c", 0, 0, 0.3993], ["Te", "3a", 0, 0, 0], ["Te", "6c", 0, 0, 0.2112]], "relaxed_in": "vdW-DF-cx", "starting_structure": "a measured one from the Crystallography Open Database"}, "notes_on_the_results": {"notes": ["Sound, from the elastic constants by VASP's vdW-DF-cx: in a polycrystal 2.75 km/s lengthwise and 1.61 in shear, from a bulk modulus of 31.6 GPa, a shear modulus of 20.2 GPa and a density of 7.77 g/cm³. Its acoustic impedance is 21.3 MRayl.", "The three waves' speeds in km/s are 2.99, 2.30 and 1.25 along a; 2.17, 1.88 and 1.88 along c. Over all directions they range from 1.23 to 3.38.", "Debye temperature: 157 K, from a mean speed of 1.71 km/s, which is over the single crystal's directions and weights the slowest waves most.", "Cahill's model gives 0.31 W/(m K) at 300 K for the conductivity that its lattice would have as a glass, which is roughly the least that it could have.", "Slack's formula gives 3.6 W/(m K) at 300 K, for 5 atoms in the primitive cell and a Grüneisen parameter of 1.44, which is only guessed from Poisson's ratio, 0.24. No scattering of phonons was calculated."]}, "run_times": {"this_calculation": ["The learned potential PET-OMat, finite-difference Hessian to precondition DFT's relaxation, 5 runs (5 atoms): 8 to 9 s each on 4 vCPUs (AMD EPYC), summing to 43 s.", "VASP, vdW-DF-cx relaxation in a fixed cell for the elastic constants, 5 runs (5 atoms, 16×16×16 k-mesh): from 7.3 min (2 steps) to 59 min (3 steps) on 16 vCPUs, summing to 3.2 h.", "VASP, vdW-DF-cx single point for the elastic constants (5 atoms, 16×16×16 k-mesh): 5.5 min on 16 vCPUs (Intel Xeon).", "Together these used 52 vCPU-hours."]}}